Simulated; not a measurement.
{"formula": "Ag2Ga2SeS3", "space_group": "C2", "property": "point defect", "of": {"defect": "S on Se's site"}, "method": {"name": "HSE06 supercell at one k-point, with the atoms held where r²SCAN left them after a search in PBEsol, and corrected for its size", "program": "VASP 6.6.1, with our DFT code for the band gap and the permittivities, and pydefect 0.10.1 for the correction", "known_error": "This sort of defect wasn't checked systematically, but donors' levels deeper than 0.1 eV were 0.3 eV from measured ones on average, and anion vacancies' 0.5 eV."}, "notes": ["Charges from +2 to −2 were calculated, in a supercell of 48 atoms whose images lie 10.6 Å apart. There, at one mean-value k-point, away from Γ, VASP relaxed 15 defect structures with PBEsol, and then, with r²SCAN, the best at each charge that the defect held. A relaxation stops, often at its first step in the second functional, once it is predicted to gain under 4 meV more in the first or 8 meV in the second, and that gain is counted. One that runs out of steps may have up to 50 meV left. The size correction (after Kumagai and Oba) uses a static permittivity of 9.4 to 9.6 by axis.", "VASP then ran HSE06 on one of the defect's structures and on the perfect cell, with the atoms held. Those are the states that were stable in r²SCAN or might become so, and the hybrid hasn't tested any other charge. The valence-band top is the perfect cell's highest level, moved by r²SCAN's step from its k-point to the true top, and the gap of 2.0 eV is HSE06's by our DFT code.", "An electron that might trap itself beside it wasn't sought. Only the nearest neighbours are listed, so longer bonds may be left out.", "The remaining notes are on the crystal's structure and ground state.", "r²SCAN puts Cu's and Ag's filled d levels too high, so such a compound's gap is typically 0.6 to 1.1 eV too narrow, and can close."], "structure": {"cell": {"a": 11.988, "b": 5.763, "c": 5.877, "beta": 118.54}, "sites": [["Ag", "4c", 0.135, 0, 0.871], ["Ga", "4c", 0.126, 0.4825, 0.3803], ["Se", "2a", 0, 0.7101, 0], ["S", "2b", 0, 0.2732, 0.5], ["S", "4c", 0.249, 0.2322, 0.2919]], "relaxed_in": "r²SCAN", "starting_structure": "a calculated one from the Materials Project"}, "values": {"host_band_gap_eV": 2.03, "stable_charges": [0], "transition_levels": []}, "ground_state": {"method": "r²SCAN", "program": "our DFT code", "energy_above_hull_meV_per_atom": 3, "magnetic_order": "none"}, "notes_on_the_results": {"notes": ["The defect is neutral at every Fermi level, with no level found in the gap. No positive state was found to be stable in the gap. No negative state was found to be stable in the gap.", "Counting from the valence-band top, the study from r²SCAN's energies, in the same gap, has no level in the gap.", "At a charge of 0, it has 2 Ga at 2.30 Å and 2 Ag at 2.58 Å, where Se had 2 Ga at 2.40 Å and 2 Ag at 2.68 Å."]}, "run_times": {"this_property": ["Our DFT code, r²SCAN single point (8 atoms, 60 k-points): 12 s on 4 vCPUs (AMD EPYC).", "Our DFT code, HSE06 single point with band energies (8 atoms, 100 k-points, bands at 3 k-points): 99 s on 16 vCPUs (AMD EPYC).", "Our DFT code, r²SCAN single point with band energies (8 atoms, 5×5×5 k-mesh, bands at 4 k-points): 16 s on 4 vCPUs (AMD EPYC).", "Our DFT code, r²SCAN DFPT Γ-point phonons, permittivity and Born charges with their ground state (8 atoms, 128 k-points, 726-point k-mesh for the density and further k-points of its own for the field's response): 2.3 min on 16 vCPUs (AMD EPYC).", "pydefect, finite-size charge corrections, 14 runs: 3 to 4 s each on 4 vCPUs (AMD EPYC), summing to 44 s.", "Its runs, timed or not, include those on the perfect crystal, and the semilocal search for the defect's structures."]}}